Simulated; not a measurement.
{"formula": "Gd2O3", "space_group": "C2/m", "property": "altermagnetism and spin splitting", "method": {"name": "r²SCAN", "program": "dft", "known_error": "Its classing of a given order agreed with a second analysis for all 137 antiferromagnets in our tests, so it is as sure as the calculated order and structure."}, "notes": ["These values belong to the calculated collinear order, which may well not be the real one, and another order would have others.", "The remaining notes are on the crystal's structure and ground state.", "A real form can lie above another if it is made at high pressure or temperature. DFT can also misrank two forms, as r²SCAN puts rutile above anatase, and hcp Co above bcc.", "The gap in r²SCAN is typically 20 to 30% too narrow, by our tests.", "r²SCAN can choose the wrong magnetic order, or give one to a crystal that really has none."], "caution": "The crystal's structure or ground state is in some doubt; see the notes after the results.", "structure": {"cell": {"a": 14.129, "b": 3.563, "c": 8.756, "beta": 100.1}, "sites": [["Gd", "4i", 0.1349, 0, 0.4883], ["Gd", "4i", 0.1905, 0, 0.1376], ["Gd", "4i", 0.4669, 0, 0.187], ["O", "2a", 0, 0, 0], ["O", "4i", 0.0281, 0, 0.6565], ["O", "4i", 0.2952, 0, 0.3756], ["O", "4i", 0.3249, 0, 0.029], ["O", "4i", 0.3719, 0, 0.7166]], "relaxed_in": "r²SCAN", "starting_structure": "a calculated one from the Materials Project"}, "values": {"is_altermagnet": false, "largest_spin_moment_within_a_sphere_μB": 6.85}, "ground_state": {"method": "r²SCAN", "program": "dft", "energy_above_hull_meV_per_atom": 21, "magnetic_order": "antiferromagnetic"}, "notes_on_the_results": {"notes": ["In the calculated order, spins are parallel out to 3.56 Å, and opposed in all of the Gd2–Gd2 pairs at 3.64 Å and in all of the Gd1–Gd1 pairs at 3.68 Å. An element's sites are numbered as they come in the structure. The real crystal's pattern can be another.", "It isn't an altermagnet, since a translation takes one spin's atoms to the other's, which makes the two spins' bands the same at every k-point. None of the orders that were searched is one.", "The remaining notes are on the crystal's structure and ground state.", "The crystal lies 21 meV per atom above another structure of this formula, a measured one (COD 4004084) in space group Ia-3."]}}